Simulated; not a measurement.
{"formula": "TiV3O8", "space_group": "P1", "property": "effective masses", "method": {"name": "r²SCAN+U without spin–orbit coupling or phonons, as the bare bands' conductivity masses, averaged over each edge's carriers at 300 K", "program": "The DFT code and BoltzTraP2 26.3.1"}, "notes": ["A carrier's mass is the harmonic mean over directions.", "The distance to the next band is the least at one k-point, among the states within 0.1 eV of the edge.", "A density-of-states mass is that of one band with both spins which would hold as many carriers.", "The moments are held in their order, which a real crystal may have lost at 300 K. Another order, even of nearly the same energy, can halve or double a heavy mass.", "Values are capped at 50 mₑ. A heavier mass is only rough, and the interpolation's noise can make it far too light.", "These masses can depend strongly on the U, and with the same U two codes differed by a quarter in one of our tests. Real carriers in such a crystal may hop as small polarons, which are left out.", "Coordinates of k are in the reciprocal axes of the conventional cell.", "The remaining notes are on the crystal's structure and ground state.", "r²SCAN+U can choose the wrong magnetic order, or give one to a crystal that really has none.", "A U can give moments to a compound with one d electron that really has none, as it does the metal SrVO₃, and VO₂, whose ions really pair.", "With a U, an order of the d orbitals can distort a crystal far more than it really does."], "caution": "Some of these results are doubtful; see the notes after them.", "structure": {"cell": {"a": 3.714, "b": 6.357, "c": 6.435, "alpha": 106.58, "beta": 90.34, "gamma": 106.38}, "sites": [["Ti", "1a", 0, 0, 0], ["V", "1a", 0.6229, 0.2362, 0.4536], ["V", "1a", 0.6591, 0.4167, 0.0373], ["V", "1a", 0.9659, 0.826, 0.4168], ["O", "1a", 0.0811, 0.1506, 0.379], ["O", "1a", 0.177, 0.3559, 0.0197], ["O", "1a", 0.459, 0.8956, 0.4206], ["O", "1a", 0.5468, 0.0936, 0.0658], ["O", "1a", 0.6798, 0.35, 0.7205], ["O", "1a", 0.7619, 0.5063, 0.3513], ["O", "1a", 0.8705, 0.7329, 0.0925], ["O", "1a", 0.9458, 0.8861, 0.72]], "relaxed_in": "r²SCAN+U (U = 1.4 eV on Ti and 1 eV on V)", "starting_structure": "a calculated one from the Materials Project"}, "values": {"electron_mass_mₑ": 3.5, "electron_masses_by_direction_mₑ": {"at 23° from the normal to the bc plane": 2.2, "at 16° from [1−1−1]": 2.7, "at 22° from [11−1]": 18}, "electron_density_of_states_mass_mₑ": 2.7, "effective_density_of_conduction_states_at_300_K_per_cm3": 1.1e+20, "conduction_bottom_at": "zone-boundary point k = (0, 0, 0.5)", "distance_to_the_next_conduction_band_of_its_spin_eV": 0.21, "distance_to_the_conduction_bottom_of_the_other_spin_eV": 0.85, "hole_mass_mₑ": 3.6, "hole_masses_by_direction_mₑ": {"at 23° from [1−10]": 1.9, "at 8° from [110]": 3.3, "normal to the ab plane": "over 50"}, "hole_density_of_states_mass_mₑ": 4.1, "effective_density_of_valence_states_at_300_K_per_cm3": 2.1e+20, "valence_top_at": "zone-boundary point k = (0.5, 0, 0)", "distance_to_the_next_valence_band_of_its_spin_eV": 0.42, "distance_to_the_valence_top_of_the_other_spin_eV": 2.18}, "ground_state": {"method": "r²SCAN+U", "program": "dft", "energy_above_hull_meV_per_atom": 22, "magnetic_order": "ferromagnetic", "kind_of_order_is_decided_in_this_method": false}, "notes_on_the_results": {"notes": ["Holes, whose edge lies at the zone-boundary point k = (0.5, 0, 0): 1.89 mₑ at 23° from [1−10], 3.33 at 8° from [110] and 120 normal to the ab plane, with a harmonic mean of 3.58. Their density-of-states mass, that of one band with both spins which would hold as many carriers as all their valleys do, is 4.14 mₑ. At the edge's own wavevector, the next band of its spin lies 0.60 eV lower. Among the states within 0.1 eV of the edge, that vertical distance falls to about 0.42 eV. The other spin's edge lies about 2.18 eV lower.", "HSE06 puts the valence top at zone-boundary point k = (0.5, 0, −0.5), so the holes' masses may differ from these.", "The gap of these bands, 0.38 eV, is well under HSE06's, 1.89, but HSE06 can overstate the gaps of such compounds, so either may be the nearer.", "The real crystal may be a metal, without these band edges.", "The remaining notes are on the crystal's structure and ground state.", "The crystal's relaxation began in space group Cm with 12 atoms in the primitive cell, and didn't keep that symmetry.", "The magnetic order is undecided, since the lowest states are too close to rank with confidence.", "The gap depends on the order: in r²SCAN+U and on the same k-points, another state, with opposed spins and no net moment, has a gap that is 0.24 eV wider."], "on_the_method": {"known_error": "We have no test on magnets or on bands as narrow as its electrons' and holes', whose masses depend strongly on the functional and the U, and whose real carriers often hop as small polarons."}}, "run_times": {"this_property": ["r²SCAN+U single point with band energies, 5 runs (12 atoms, 360 k-points, spin-polarised): from 27 s (bands at 1 k-point) to 2.0 min (bands at 320 k-points) on 16 vCPUs, summing to 4.5 min.", "BoltzTraP2, band interpolation and Boltzmann transport (12 atoms, 3 bands, 452 irreducible k-points): 4 s on 4 vCPUs (AMD EPYC).", "Together these used 72 vCPU-minutes."]}}